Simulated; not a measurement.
{"formula": "Sr2MnZrS5", "space_group": "Cmc2_1", "property": "surface energy and band edges", "of": {"face": "(0 1 1)", "terminations": ["half a plane of Mn, with S at 0.14 Å beneath it as cut", "half a plane of Mn, with SrS at 0.74 Å beneath it as cut"]}, "method": {"name": "r²SCAN on a slab", "program": "dft"}, "notes": ["The cut leaves half of one plane on each side, and a face that ends in a whole plane can have very different values.", "The slab's two sides differ, so its energy and stress are their means, and any pair of numbers is in the order of the terminations.", "The slab is bare and stoichiometric. A learned potential (PET-OMat) chose its cut.", "The remaining notes are on the crystal's structure and ground state.", "r²SCAN can choose the wrong magnetic order, or give one to a crystal that really has none."], "caution": "Some of these results are doubtful; see the notes after them.", "values": {"mean_surface_energy_J_per_m2": null, "ionisation_energy_eV": null, "electron_affinity_eV": null}, "structure": {"cell": {"a": 3.927, "b": 17.093, "c": 12.513}, "sites": [["Sr", "4a", 0, 0.102, 0], ["Sr", "4a", 0, 0.127, 0.3634], ["Mn", "4a", 0, 0.4418, 0.2301], ["Zr", "4a", 0, 0.2127, 0.6528], ["S", "4a", 0, 0.062, 0.6238], ["S", "4a", 0, 0.2803, 0.014], ["S", "4a", 0, 0.3033, 0.2914], ["S", "4a", 0, 0.3581, 0.6743], ["S", "4a", 0, 0.501, 0.3972]], "relaxed_in": "r²SCAN", "starting_structure": "a calculated one from the Alexandria database", "slab": {"atoms": 144, "thickness_A": 20.2, "surface_cell": {"a": 7.86, "b": 21.54, "gamma": 100.5}}}, "ground_state": {"method": "r²SCAN", "program": "dft", "energy_above_hull_meV_per_atom": 19, "magnetic_order": "antiferromagnetic"}, "notes_on_the_results": {"notes": ["As cut, the slab has an electric field inside, from a polar cut or from charge that passes between its sides, and it wasn't relaxed. Another termination of this face needn't have one. Such a field tilts a slab's levels, and makes its energy depend on its thickness. So its figures are unreliable, and none is given as a value.", "The cut breaks 12.0 Sr–S (3.01 to 3.44 Å) and 2.4 Mn–S (2.32 to 2.49 Å) bonds per nm², besides 2.4 Sr–S (3.65 Å) contacts, for the two new faces together.", "The remaining notes are on the crystal's structure and ground state.", "Without a U, the gap in r²SCAN of a compound with moments on an open d shell can be several times too narrow."], "on_the_method": {"known_error": "None applies, since it gives no value."}}, "run_times": {"this_property": ["The learned potential PET-OMat, first guess at the structure, which DFT may not use (36 atoms): 10 s on 4 vCPUs (AMD EPYC).", "The learned potential PET-OMat, screening and relaxations of candidate slabs, 7 runs: from 11 s (at most 96 atoms) to 4.6 min (at most 200 atoms, 7 faces) on 16 vCPUs, summing to 16 min.", "r²SCAN relaxation in a fixed cell, 6 runs (spin-polarised, cell with vacuum): from 59 s (72 atoms, 6 k-points, 5 steps) to 11 min (108 atoms, 6 k-points, 6 steps) on 16 vCPUs, summing to 23 min.", "r²SCAN single point, 23 runs (spin-polarised): from 17 s (36 atoms, 18 k-points) to 9.7 min (72 atoms, 49 k-points, cell with vacuum) on 16 vCPUs, summing to 64 min.", "r²SCAN single point, 4 runs (spin-polarised, cell with vacuum): from 7.2 min (108 atoms, 28 k-points) to 24 min (144 atoms, 21 k-points) on 32 vCPUs (Intel Xeon), summing to 54 min.", "r²SCAN single point with band energies, 4 runs (spin-polarised): from 12 s (36 atoms, 8 k-points, bands at 1 k-point) to 8.6 min (108 atoms, 9 k-points, bands at 14 k-points, cell with vacuum) on 16 vCPUs (AMD EPYC), summing to 22 min.", "HSE06 single point (36 atoms, 8 k-points, spin-polarised): 68 s on 32 vCPUs (Intel Xeon).", "HSE06 single point, 2 runs (72 atoms, spin-polarised, cell with vacuum): 11 min (6 k-points) and 16 min (4 k-points) on 16 vCPUs.", "Together these used 70 vCPU-hours.", "These runs were for 9 cuts of its faces together."]}}